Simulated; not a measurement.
{"formula": "Bi14Mo5O36", "space_group": "C2", "property": "dielectric response", "method": {"name": "r²SCAN perturbation theory, at 0 K", "program": "dft", "known_error": "In our tests of r²SCAN on salts of Pb or Bi, without spin–orbit coupling, the static permittivity was typically 17% from the measured one and up to 68% (12 crystals), and no electronic permittivity under 10 was compared with a measurement."}, "notes": ["r²SCAN can greatly overstate the polar distortion of a salt of Pb or Bi, and the frequencies and the static permittivity may then be well off.", "The indices and the reflectance, at normal incidence, hold well below the gap and above the vibrations, and the polarisability is by Clausius and Mossotti's relation. A single permittivity is a mean over directions, and the single index and the reflectance follow from the mean electronic permittivity. The principal indices are listed lowest first, and the birefringence is their spread.", "Tensors have x along a and y in the plane of a and b, and a Born tensor is that of the atom at its site's listed position, with a row for each direction of the field. An element's sites are numbered in the structure's order.", "The listed frequencies are harmonic, at Γ and transverse, with each degenerate set given once. Stability away from Γ wasn't calculated.", "The static permittivity is for a cell that keeps its shape, so it leaves out any part from a piezoelectric strain."], "values": {"static_permittivity": 37.3, "electronic_permittivity": 5.34, "ionic_permittivity": 32.0, "refractive_index": 2.31, "principal_refractive_indices": [2.307, 2.308, 2.32], "birefringence": 0.013, "reflectance_below_the_gap": 0.157, "electronic_polarisability_Å3_per_formula_unit": 118, "static_permittivity_tensor": [[43.2, 0, -1.2], [0, 41.0, 0], [-1.2, 0, 27.8]], "electronic_permittivity_tensor": [[5.35, 0, 0.03], [0, 5.33, 0], [0.03, 0, 5.35]], "born_charges_e": [{"site": "Bi1", "mean": 4.96, "tensor": [[5.18, 0.23, 0.06], [-0.51, 4.98, 0.01], [0.14, -0.21, 4.72]]}, {"site": "Bi2", "mean": 4.71, "tensor": [[4.86, 0.31, -0.21], [-0.35, 4.7, 0.31], [-0.21, 0.4, 4.58]]}, {"site": "Bi3", "mean": 4.93, "tensor": [[5.09, -0.07, 0.01], [0.61, 5.09, 0.14], [-0.09, 0.39, 4.61]]}, {"site": "Bi4", "mean": 4.58, "tensor": [[5.22, -0.22, 0.12], [0.18, 4.12, -0.84], [-0.15, -0.81, 4.42]]}, {"site": "Bi5", "mean": 4.54, "tensor": [[4.59, 0.21, 0.25], [0.01, 5.14, -0.24], [0.46, -0.44, 3.88]]}, {"site": "Bi6", "mean": 4.03, "tensor": [[4.12, -0.15, 0.4], [-0.18, 3.81, 0.18], [0.39, 0, 4.17]]}, {"site": "Bi7", "mean": 4.25, "tensor": [[4.65, 0.11, -0.69], [0.35, 4.54, -0.1], [-0.42, 0.41, 3.57]]}, {"site": "Mo1", "mean": 4.89, "tensor": [[4.81, 0, 0.28], [0, 4.65, 0], [0.15, 0, 5.22]]}, {"site": "Mo2", "mean": 5.09, "tensor": [[4.85, -0.04, 0.2], [0.03, 5.03, 0.02], [0.05, -0.11, 5.4]]}, {"site": "Mo3", "mean": 5.91, "tensor": [[5.18, -0.36, -0.18], [-0.36, 5.95, -0.21], [-0.13, -0.14, 6.59]]}, {"site": "O1", "mean": -2.92, "tensor": [[-3.05, 0, 0.7], [0, -3.08, 0], [0.79, 0, -2.64]]}, {"site": "O2", "mean": -2.91, "tensor": [[-3.52, 0, -0.39], [0, -3.06, 0], [-0.23, 0, -2.16]]}, {"site": "O3", "mean": -2.25, "tensor": [[-1.58, 0.22, 0.73], [0.23, -2.11, -1.26], [0.84, -1.46, -3.06]]}, {"site": "O4", "mean": -2.14, "tensor": [[-2.61, -0.97, -0.99], [-0.91, -2.07, -0.71], [-1.04, -0.81, -1.73]]}, {"site": "O5", "mean": -2.38, "tensor": [[-2.45, -0.44, -1.39], [-0.4, -1.88, -1.07], [-1.45, -1.24, -2.82]]}, {"site": "O6", "mean": -2.39, "tensor": [[-1.64, 0.14, 0.88], [0.22, -2.16, -1.45], [1.02, -1.45, -3.38]]}, {"site": "O7", "mean": -2.93, "tensor": [[-3.03, -0.5, 0.51], [-0.2, -3.14, -0.43], [0.63, -0.27, -2.61]]}, {"site": "O8", "mean": -2.92, "tensor": [[-3.41, -0.35, -0.15], [0.21, -3.02, 0.33], [-0.17, 0.28, -2.33]]}, {"site": "O9", "mean": -1.96, "tensor": [[-1.8, -0.91, 0.76], [-0.96, -2.23, 0.81], [0.92, 0.98, -1.85]]}, {"site": "O10", "mean": -2.26, "tensor": [[-2.62, 1.3, -0.62], [1.25, -2.56, 0.59], [-0.71, 0.76, -1.6]]}, {"site": "O11", "mean": -2.56, "tensor": [[-2.19, 0.24, -1.25], [0.5, -1.87, 1.35], [-1.47, 1.33, -3.63]]}, {"site": "O12", "mean": -2.71, "tensor": [[-2.57, 0.83, 0.55], [0.35, -3.03, 0.72], [0.66, 0.5, -2.52]]}, {"site": "O13", "mean": -2.82, "tensor": [[-3.11, -0.05, -0.31], [-0.72, -2.81, -0.27], [-0.33, -0.27, -2.54]]}, {"site": "O14", "mean": -2.74, "tensor": [[-1.66, 0.04, 0.84], [-0.09, -2.45, 1.67], [0.94, 1.92, -4.11]]}, {"site": "O15", "mean": -2.43, "tensor": [[-2.69, 1.62, 0.86], [1.85, -2.88, -0.68], [1.35, -1.12, -1.72]]}, {"site": "O16", "mean": -2.23, "tensor": [[-2.38, -1.13, -0.15], [-1.46, -2.69, -0.55], [-0.31, -0.6, -1.6]]}, {"site": "O17", "mean": -2.54, "tensor": [[-3.16, 0.4, -0.9], [0.05, -2.28, -0.73], [-0.95, -0.78, -2.18]]}, {"site": "O18", "mean": -2.62, "tensor": [[-2.61, 0.38, 0.89], [0.79, -2.68, -0.35], [0.38, 0.46, -2.56]]}, {"site": "O19", "mean": -2.66, "tensor": [[-3.35, -1.08, -0.51], [-0.94, -2.77, 0.22], [-0.73, 0.19, -1.87]]}], "infrared_active_frequencies_cm-1": [28, 29, 34, 34, 38, 41, 46, 48, 49, 53, 55, 57, 59, 60, 63, 64, 65, 69, 69, 70, 73, 73, 74, 74, 76, 77, 78, 82, 82, 86, 90, 91, 91, 92, 94, 95, 95, 100, 101, 104, 104, 112, 114, 119, 121, 121, 124, 128, 130, 133, 136, 139, 139, 140, 141, 146, 147, 150, 154, 157, 158, 162, 171, 171, 182, 183, 187, 193, 197, 199, 203, 207, 208, 217, 217, 229, 234, 238, 246, 250, 251, 259, 265, 267, 268, 271, 276, 278, 285, 287, 297, 299, 304, 308, 311, 312, 313, 319, 322, 336, 337, 341, 342, 343, 348, 350, 354, 357, 360, 365, 367, 369, 373, 376, 381, 384, 387, 390, 393, 406, 409, 413, 416, 430, 431, 438, 440, 453, 456, 477, 482, 492, 498, 508, 516, 523, 531, 540, 558, 583, 626, 628, 707, 710, 736, 738, 747, 760, 762, 764, 772, 780, 796, 807, 811, 816, 829, 872, 876, 889, 899, 899], "permittivity_that_each_adds": [0.07, 0.81, 2.18, 0.28, 0.52, 1.1, 0.62, 0.75, 0.65, 0.37, 1.79, 0.15, 0.04, 0.0, 0.1, 1.36, 0.35, 0.17, 0.7, 0.28, 1.46, 0.86, 0.93, 0.33, 0.08, 0.49, 0.2, 0.38, 0.67, 0.56, 0.23, 0.59, 0.0, 0.05, 0.32, 0.07, 1.47, 0.34, 1.38, 0.0, 0.06, 0.07, 0.1, 0.01, 0.11, 0.05, 0.06, 0.0, 0.28, 0.01, 0.01, 0.06, 0.03, 0.02, 0.03, 0.03, 0.04, 0.02, 0.0, 0.09, 0.03, 0.11, 0.05, 0.12, 0.0, 0.11, 0.01, 0.09, 0.21, 0.02, 1.23, 0.01, 0.1, 0.12, 0.33, 0.0, 0.04, 0.02, 0.06, 0.04, 0.79, 0.19, 0.01, 0.18, 0.04, 0.37, 0.28, 0.1, 0.01, 0.03, 0.05, 0.02, 0.0, 0.1, 0.07, 0.02, 0.14, 0.03, 0.1, 0.25, 0.01, 0.01, 0.07, 0.07, 0.0, 0.04, 0.02, 0.02, 0.0, 0.22, 0.01, 0.0, 0.01, 0.01, 0.03, 0.01, 0.25, 0.01, 0.04, 0.04, 0.02, 0.01, 0.23, 0.0, 0.08, 0.07, 0.0, 0.01, 0.18, 0.0, 0.25, 0.0, 0.11, 0.0, 0.0, 0.0, 0.03, 0.03, 0.0, 0.06, 0.0, 0.01, 0.06, 0.06, 0.02, 0.18, 0.15, 0.02, 0.01, 0.0, 0.04, 0.03, 0.02, 0.05, 0.0, 0.0, 0.11, 0.0, 0.01, 0.0, 0.0, 0.0], "other_optical_frequencies_cm-1": [], "highest_polar_longitudinal_frequency_cm-1": 901}, "structure": {"cell": {"a": 34.482, "b": 5.665, "c": 8.664, "beta": 99.48}, "sites": [["Bi", "4c", 0.0263, 0, 0.327], ["Bi", "4c", 0.0518, 0.5, 0.6067], ["Bi", "4c", 0.1049, 0.4772, 0.2676], ["Bi", "4c", 0.1301, 0.9735, 0.557], ["Bi", "4c", 0.1805, 0.0077, 0.2252], ["Bi", "4c", 0.2101, 0.5616, 0.5322], ["Bi", "4c", 0.2414, 0.0032, 0.8111], ["Mo", "2a", 0, 0.4906, 0], ["Mo", "4c", 0.0813, 0.9862, 0.94], ["Mo", "4c", 0.1611, 0.5157, 0.9007], ["O", "2b", 0, 0.2136, 0.5], ["O", "2b", 0, 0.7106, 0.5], ["O", "4c", 0.0137, 0.3199, 0.8451], ["O", "4c", 0.0393, 0.6707, 0.0896], ["O", "4c", 0.0451, 0.8552, 0.7942], ["O", "4c", 0.0683, 0.1389, 0.1049], ["O", "4c", 0.0733, 0.2666, 0.4287], ["O", "4c", 0.0764, 0.7555, 0.4466], ["O", "4c", 0.1052, 0.1895, 0.8351], ["O", "4c", 0.1181, 0.7768, 0.0165], ["O", "4c", 0.1282, 0.6139, 0.7291], ["O", "4c", 0.1497, 0.2128, 0.3777], ["O", "4c", 0.1525, 0.7272, 0.3924], ["O", "4c", 0.1559, 0.3711, 0.0839], ["O", "4c", 0.1918, 0.3157, 0.819], ["O", "4c", 0.195, 0.7467, 0.9577], ["O", "4c", 0.198, 0.9095, 0.6251], ["O", "4c", 0.2317, 0.7313, 0.3422], ["O", "4c", 0.2329, 0.2142, 0.3064]], "relaxed_in": "r²SCAN", "starting_structure": "a calculated one from the Materials Project"}, "ground_state": {"method": "r²SCAN", "program": "dft", "energy_above_hull_meV_per_atom": 1, "magnetic_order": "none"}, "notes_on_the_results": {"notes": ["Of the 32.0 that the ions add to the mean permittivity, 2.18 comes from the vibration at 34 cm⁻¹ (kinetic energy 57% Bi, 31% O and 12% Mo). The lowest vibration that adds 0.1 or more is at 29 cm⁻¹ (64% Bi and 29% O), and adds 0.81. The polar vibrations' mean frequency, weighted by what each adds and taken over inverse squares, is 63 cm⁻¹.", "The lowest optical vibration's kinetic energy is 46% Bi, 38% O and 16% Mo, and the highest one's 96% O.", "The remaining notes are on the crystal's structure and ground state.", "Without spin–orbit coupling, a wide gap in r²SCAN of an oxide of Bi is typically within about 10% of the measured edge of absorption."]}, "run_times": {"this_property": ["r²SCAN DFPT Γ-point phonons, permittivity and Born charges with their ground state (55 atoms, 25 k-points, further k-points of its own for the field's response): 16 min on 16 vCPUs (AMD EPYC)."]}}